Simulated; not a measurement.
{"formula": "La2Cu2Au", "space_group": "C2/m", "property": "Mössbauer parameters", "of": {"nucleus": "197Au"}, "method": {"name": "r²SCAN", "program": "dft", "known_error": "Those of linear gold(I) were 11 to 38% too small, and those of square-planar gold(III) up to 1.9 mm/s off, most of all where the measured one is near zero."}, "notes": ["Spin–orbit coupling is left out, which can move the gradients at and beside Au. In our tests it moved some heavy elements' by next to nothing, and Bi's in Bi₂Se₃ by over half.", "The line was fitted to shifts from −1.47 to +2.45 mm/s, so one outside that range may be further off."], "structure": {"cell": {"a": 10.654, "b": 4.405, "c": 11.397, "beta": 117.1}, "sites": [["La", "4i", 0.0456, 0, 0.3583], ["La", "4i", 0.1977, 0, 0.111], ["Cu", "4i", 0.3743, 0, 0.427], ["Cu", "4i", 0.4864, 0, 0.1051], ["Au", "4i", 0.2665, 0, 0.6758]], "relaxed_in": "r²SCAN", "starting_structure": "a calculated one from the Alexandria database"}, "values": {"sites": {"Au": {"isomer_shift_mm_per_s": null, "quadrupole_splitting_mm_per_s": 3.28, "Vzz_1e21_V_per_m2": 30.7, "asymmetry": 0.2, "Vzz_axis": "at 85° to its shortest bond (to Cu)"}}}, "ground_state": {"method": "r²SCAN", "program": "dft", "energy_above_hull_meV_per_atom": 64, "magnetic_order": "none"}, "notes_on_the_results": {"notes": ["The parameters are for atoms at rest. Velocities are for the γ ray of 77.3 keV. The splitting has the sign of eQVzz, for the ground level's tabulated quadrupole moment Q of +547 mb (Stone, IAEA, INDC(NDS)-0833, 2021).", "At Au the isomer shift comes out as +6.70 mm/s.", "By Löwdin's projections in the DFT code, Au's d orbitals hold 9.59 electrons, and dxy + dx²−y² − (dxz + dyz)/2 − dz² is 0.00, with z along the axis of Vzz. These counts move charge from anions to cations, so they compare only between sites with like neighbours, and to about 0.03 electron. A positive imbalance makes Vzz more positive, but uneven p orbitals, which aren't counted, often outweigh it.", "The isomer shift is against a source in Pt, from the density at the nucleus by a straight line that is fitted to the measured shifts of 12 sites. It misses those by nearly a fifth of their range, so the shift isn't given as a value."]}, "run_times": {"this_property": ["r²SCAN single point with electric field gradients (10 atoms, 1,920 k-points): 70 s on 16 vCPUs (Intel Xeon).", "r²SCAN single point with electric field gradients on a coarser k-mesh as a check (10 atoms, 960 k-points): 74 s on 16 vCPUs (Intel Xeon).", "r²SCAN single point (10 atoms, 450 k-points): 21 s on 16 vCPUs (AMD EPYC).", "Together these used 44 vCPU-minutes."]}}